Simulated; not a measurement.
{"formula": "C7H13O8N", "space_group": "P1", "property": "band gap under pressure", "method": {"name": "r²SCAN+rVV10, from cells of slightly less and more volume with the shape and atoms relaxed, at 0 K", "program": "dft", "known_error": "In our tests of r²SCAN on nine mostly stiff crystals without moments, the gap's dE/d ln V was on average 1.0 eV from the measured one and its dE/dP 7 meV per GPa, though a soft crystal's error per GPa can be many times that."}, "notes": ["The remaining notes are on the crystal's structure and ground state.", "The gap in r²SCAN+rVV10 is typically 20 to 30% too narrow, by our tests."], "structure": {"cell": {"a": 4.902, "b": 6.358, "c": 8.197, "alpha": 77.64, "beta": 80.49, "gamma": 80.97}, "sites": [["C", "1a", 0, 0, 0], ["C", "1a", 0.0432, 0.4085, 0.5846], ["C", "1a", 0.5962, 0.5121, 0.134], ["C", "1a", 0.6592, 0.822, 0.6239], ["C", "1a", 0.7455, 0.1586, 0.0455], ["C", "1a", 0.8473, 0.3512, 0.0927], ["C", "1a", 0.929, 0.8098, 0.5068], ["H", "1a", 0.1012, 0.8272, 0.5694], ["H", "1a", 0.1045, 0.2667, 0.5266], ["H", "1a", 0.1667, 0.6074, 0.3605], ["H", "1a", 0.184, 0.2154, 0.1933], ["H", "1a", 0.209, 0.4347, 0.6478], ["H", "1a", 0.264, 0.6781, 0.0421], ["H", "1a", 0.4483, 0.9902, 0.784], ["H", "1a", 0.5853, 0.9091, 0.1912], ["H", "1a", 0.6439, 0.2192, 0.932], ["H", "1a", 0.8302, 0.5783, 0.3876], ["H", "1a", 0.8522, 0.3884, 0.6713], ["H", "1a", 0.9113, 0.9422, 0.3976], ["H", "1a", 0.9712, 0.4318, -0.0208], ["O", "1a", 0.0087, 0.8077, 0.0836], ["O", "1a", 0.1794, 0.0763, 0.8859], ["O", "1a", 0.4473, 0.5727, 0.0116], ["O", "1a", 0.4848, 0.7019, 0.6327], ["O", "1a", 0.5399, 0.5753, 0.2696], ["O", "1a", 0.5521, 0.066, 0.1803], ["O", "1a", 0.6365, 0.9775, 0.7096], ["O", "1a", 1.0005, 0.2889, 0.2297], ["N", "1a", 0.9898, 0.6004, 0.4484]], "relaxed_in": "r²SCAN+rVV10", "starting_structure": "a measured one from the Crystallography Open Database"}, "values": {"gap_slope_with_pressure_meV_per_GPa": null, "gap_slope_with_log_volume_eV": null, "least_direct_gap_slope_with_log_volume_eV": null, "hydrostatic_bulk_modulus_GPa": null}, "ground_state": {"method": "r²SCAN+rVV10", "program": "dft", "energy_above_hull_meV_per_atom": 149, "band_gap_eV": 5.11, "magnetic_order": "none"}, "notes_on_the_results": {"notes": ["Under pressure the structure rearranges, with atoms moving by up to 0.14 Å, so the numbers that follow may be far off, and don't count as results. With 2% less and more volume (steps of 0.02 in ln V), and the shape and atoms relaxed, the pressure changes by +0.34 and −0.37 GPa, which is a bulk modulus of 17.7 GPa. Each 1% of volume changes a by 0.02%, b by 0.28% and c by 0.95%, and the angles too. The r²SCAN+rVV10 gap changes by −23 meV when squeezed and by −1 meV when stretched. Those make no single slope. The squeezed side alone gives a dE/d ln V of 1.13 eV and the stretched side −0.06, and neither counts as a result. The least direct gap changes by +2 meV when squeezed and by −1 meV when stretched, so its dE/d ln V is −0.09 eV and its dE/dP is 5.1 meV per GPa."]}, "run_times": {"this_property": ["r²SCAN+rVV10 relaxation in a fixed cell, 11 runs (29 atoms, 168 k-points): from 33 s (1 step) to 2.6 min (10 steps) on 16 vCPUs (Intel Xeon), summing to 18 min.", "r²SCAN+rVV10 single point with band energies, 3 runs (29 atoms, 45 k-points): from 19 s (bands at 96 k-points) to 19 s (bands at 68 k-points) on 16 vCPUs (Intel Xeon), summing to 57 s.", "Together these used 4.9 vCPU-hours."]}}